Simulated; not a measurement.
{"film": "amorphous In–Ga–Zn oxide (In:Ga:Zn = 2:1:1)", "defect": "one H in an oxygen vacancy", "method": "Plane-wave PAW DFT in VASP 6.6.1, with the potentials In_d, Ga_d_GW, Zn, O and H, at 450 eV, in a periodic amorphous cell of about 72 metal atoms, made self-consistent at the one k-point (¼, ¼, ¼). Each run begins with a rough one in PBEsol, which in a charged cell gives a BRMIX warning, as it starts from neutral atoms. Every run is a single point at a structure that r²SCAN relaxed in our DFT code, in a cell that a learned potential had quenched. A defect's structure is a minimum from a search about one site. It needn't be the lowest there, nor its charge the stable one. The cell has one defect for about 100 O, and a uniform background cancels any charge. Its O are matched to the perfect film's by the least movement, which also names any vacant site, and a distance from the defect is from the nearest of that site and its H. r²SCAN and LAK are meta-GGAs, and HSE06 is a screened hybrid. A quadrupole coupling, as NMR sees it, is C_Q = eQV_zz/h, where V_zz is the largest principal value in size of the electric field gradient at the nucleus, with the atoms at rest and no spin. η is that tensor's asymmetry, from 0 to 1, and near 1 the sign of C_Q means little. Q is 2.85783 for ²H, −25.58 for ¹⁷O, 772 for ¹¹⁵In, 107 for ⁷¹Ga and 122 for ⁶⁷Zn, in mb (Pyykkö, Mol. Phys. 116, 1328, 2018), the last good to 8%. The cores are frozen, so their polarisation is left out. The atoms described are any H, any hydroxyl's O, the nearest metal to any H on metal and, where electrons are trapped, the nearby metal or pair of metals whose spheres gain most s electrons in r²SCAN. Beside an H, those must also match the metals that hold the electrons in our DFT code. If that leaves no O or no metal, the most changed one is added, which is that within 4 Å whose 1s level the defect moves most, up or down. In, Ga and Zn count as bonded to O within 2.65, 2.35 and 2.5 Å, and to H within 2.45, 2.2 and 2.25, and H to O within 1.3.", "film's_making": "The film is modelled by 8 cubic, periodic and stoichiometric cells of 171 atoms, with no surface and no hydrogen of their own. A learned potential cooled each from a melt, at 10 K/ps from 1,900 to 700 K, at no pressure. r²SCAN relaxed the cells to zero pressure, though a cube keeps a shear stress of about 1 GPa, and aged them: it put a vacancy (neutral, and +2) or a proton at each O, or a hydride beside each metal atom, relaxed, undid that and relaxed again, and kept any form that was over 0.04 eV lower with no O–O or metal–metal bond. A wider search can still find lower ones. A sputtered or ALD film isn't made so, and its structure may differ.", "known_errors": "Against PySCF's r²SCAN with all electrons in 11 small molecules, the gradients at In, Ga and Zn were on average 10 to 12% too small with the usual potentials, and 2 to 4% with semicore ones, which free the next s and p shells. With either they were about 4% too small at O, and 3% too large at H. In four cells of amorphous InGaZnO₄, semicore potentials raised In's by 10%, Ga's by 9% and Zn's by 4%. No value here is corrected for that. In five defects' cells with the usual potentials, a cutoff of 600 eV or four k-points moved an element's in r²SCAN by under 1% on average. No larger cell was tried, and no second code has repeated a film.", "lab_check": "Against seven measured couplings of Zn, Ga and O in crystalline oxides and hydroxides, r²SCAN's median miss was 20%, which misses our bar of 15%, LAK's 20% and HSE06's 18%. r²SCAN's were 20 to 26% too small at three Ga, 43% at the one Zn, and up to 17% too large at three O. With semicore potentials, which we tried afterwards, its median miss was 18%. We found none at In or H, or in a film.", "series": "Quadrupole couplings: single H atoms in oxygen vacancies in amorphous In–Ga–Zn oxide (In:Ga:Zn = 2:1:1)", "cell": {"name": "cell 4, site 151", "atoms_with_no_defect": "In36 Ga18 Zn18 O99", "side_Å": 13.0, "film's_density_g/cm³": 6.1}, "charge": "−1", "hydrogen_is": "H on metal", "metals_about_the_vacant_site_in_the_perfect_film": "Ga2Zn", "atoms_within_4_Å_of_the_defect_or_described_below,_by_their_numbers_in_this_cell,_xyz_in_Å": "the vacant site: 1.34 1.05 1.25; H 170: 0.00 0.00 0.00; Ga 47: 2.52 1.82 1.98; Zn 58: -0.13 1.60 0.12; Ga 40: 0.95 -0.17 2.70; Zn 64: -1.84 -0.52 0.92; In 6: 0.45 -0.34 -2.19; O 145: 2.03 -1.35 1.47; O 161: 1.35 -1.87 -1.03; O 160: 3.86 0.67 0.93; O 156: -0.48 1.64 -1.97; O 150: -1.66 1.41 1.49; O 113: -1.46 -2.22 -0.24; Ga 39: 2.81 -0.74 -0.16; O 95: -0.55 -1.26 2.40; O 112: 0.17 3.49 0.42; O 102: 2.37 0.47 -1.55; O 73: 0.13 1.20 3.92; In 3: 0.37 -2.89 0.59; O 139: 1.63 3.62 2.83; O 154: 3.38 3.37 0.93; O 164: -3.06 -0.05 -0.86; O 153: 3.37 1.75 3.77; Zn 69: 1.94 3.98 -0.29; Ga 51: -1.41 1.99 3.24; O 81: -1.35 -1.05 -3.13; In 12: -2.64 1.49 -2.23; O 92: 1.75 -1.20 4.27; In 31: -2.72 -2.02 -1.93", "about_this_form": ["In r²SCAN this form's highest filled level lies over the conduction edge or within 0.3 eV of it, so in a larger cell the band may take its electrons.", "Its H is bonded as at charge +1, and metals nearby trap the two further electrons. Except in Ga-rich films with no In, such forms nearly always lie over their site's form at +1 in HSE06, even with the Fermi level at the conduction edge."], "nuclei": [{"nucleus": "²H of atom 170", "is": "an H on metal", "neighbours_(and_how_many_O_each_metal_has)": "Zn at 1.61 Å (3 O), Zn at 2.12 Å (5 O), In at 2.26 Å (5 O); nearest O at 2.52 and 2.61 Å", "C_Q_MHz": {"r²SCAN": 0.046, "LAK": 0.048, "HSE06": 0.047}, "η": {"r²SCAN": 0.43, "LAK": 0.44, "HSE06": 0.43}}, {"nucleus": "¹⁷O of atom 145", "is": "the most changed O within 4 Å", "neighbours_(and_how_many_O_each_metal_has)": "Ga at 1.91 Å (5 O), Ga at 2.02 Å (4 O), In at 2.12 Å (6 O), In at 2.43 Å (7 O)", "from_the_defect_Å": 2.51, "in_the_perfect_film": "Ga at 1.89 Å (5 O), Ga at 1.94 Å (5 O), In at 2.05 Å (6 O)", "moved_from_there_Å": 0.68, "in_the_perfect_film_in_r²SCAN": {"C_Q_MHz": 3.88, "η": 0.4}, "C_Q_MHz": {"r²SCAN": 3.1, "LAK": 2.95, "HSE06": 3.13}, "η": {"r²SCAN": 0.61, "LAK": 0.65, "HSE06": 0.69}}, {"nucleus": "⁶⁷Zn of atom 58", "is": "the nearest metal to an H on metal", "neighbours": "O at 1.94, 2.06 and 2.13 Å; H at 1.61 Å; nearest metal Zn at 2.83 Å", "from_the_defect_Å": 1.61, "in_the_perfect_film": "O at 1.92, 1.95, 2.00 and 2.04 Å; nearest metal Ga at 3.03 Å", "moved_from_there_Å": 0.08, "in_the_perfect_film_in_r²SCAN": {"C_Q_MHz": -19.2, "η": 0.09}, "C_Q_MHz": {"r²SCAN": -33.2, "LAK": -34.0, "HSE06": -34.6}, "η": {"r²SCAN": 0.93, "LAK": 0.93, "HSE06": 0.88}}, {"nucleus": "⁷¹Ga of atom 47", "is": "a metal with a share of the trapped electrons", "neighbours": "O at 1.99, 2.05, 2.06 and 2.18 Å; nearest metal Ga at 2.64 Å", "from_the_defect_Å": 1.58, "in_the_perfect_film": "O at 1.86, 1.93, 1.95, 1.99 and 2.03 Å; nearest metal Ga at 2.88 Å", "moved_from_there_Å": 0.38, "s_electrons_gained_in_r²SCAN": 0.14, "in_the_perfect_film_in_r²SCAN": {"C_Q_MHz": -6.3, "η": 0.45}, "C_Q_MHz": {"r²SCAN": -14.5, "LAK": -16.5, "HSE06": -15.9}, "η": {"r²SCAN": 0.53, "LAK": 0.47, "HSE06": 0.5}}, {"nucleus": "⁷¹Ga of atom 40", "is": "a metal with a share of the trapped electrons", "neighbours": "O at 1.88, 2.01, 2.02 and 2.04 Å; nearest metal Ga at 2.64 Å", "from_the_defect_Å": 1.94, "in_the_perfect_film": "O at 1.85, 1.89, 1.92, 1.95 and 2.28 Å; nearest metal Zn at 3.05 Å", "moved_from_there_Å": 0.11, "s_electrons_gained_in_r²SCAN": 0.06, "in_the_perfect_film_in_r²SCAN": {"C_Q_MHz": 24.0, "η": 0.41}, "C_Q_MHz": {"r²SCAN": 20.1, "LAK": 20.7, "HSE06": 20.6}, "η": {"r²SCAN": 0.8, "LAK": 0.88, "HSE06": 0.82}}], "other_atoms_within_4_Å": {"columns": "the atom (and its neighbours), its distance from the defect in Å, C_Q in MHz in the perfect film in r²SCAN, the same here in r²SCAN, LAK and HSE06, and η here in r²SCAN", "rows": ["Zn 64 (5 O and 1 H, was 5 O) 2.12 -19.3 14.5 14.9 14.4 0.87", "In 6 (5 O and 1 H, was 6 O) 2.26 -188 240 239 252 0.66", "O 161 (In2GaZn, was In2Ga) 2.52 4.62 2.76 2.71 2.87 0.88", "O 160 (In2Ga2) 2.57 -1.39 -2.31 -2.20 -2.40 0.46", "O 156 (In2Zn2) 2.61 1.29 1.82 1.70 2.01 0.32", "O 150 (GaZn3) 2.64 -2.99 -2.50 -2.40 -2.65 0.71", "O 113 (In2Zn2) 2.67 -2.64 -3.40 -3.16 -3.68 0.21", "Ga 39 (5 O) 2.72 11.5 9.1 9.2 9.5 0.72", "O 95 (In2GaZn) 2.77 -2.14 3.32 3.12 3.49 0.76", "O 112 (Ga2Zn2) 2.83 -2.77 2.82 2.70 2.88 0.39", "O 102 (InGa2) 2.87 4.17 4.85 4.51 5.08 0.66", "O 73 (InGa2Zn) 2.93 -2.76 2.03 1.87 2.03 0.84", "In 3 (7 O, was 6 O) 2.98 -156 -190 -189 -198 0.62", "O 139 (InGa3) 3.03 2.10 -1.73 -1.62 -1.89 0.73", "O 154 (InGa2Zn) 3.10 -1.44 -1.63 -1.51 -1.76 0.41", "O 164 (In3Zn) 3.18 -2.65 -2.82 -2.64 -3.00 0.35", "O 153 (In3Ga) 3.31 -1.79 -1.24 -1.17 -1.20 0.46", "Zn 69 (4 O) 3.36 -4.8 -7.6 -7.7 -8.1 0.42", "Ga 51 (4 O) 3.53 8.5 -4.7 -4.7 -4.8 0.95", "O 81 (In3) 3.56 4.04 3.79 3.36 4.12 0.06", "In 12 (5 O) 3.76 356 352 348 369 0.46", "O 92 (In2Ga2, was In2Ga2Zn) 3.79 2.82 -3.10 -3.08 -3.05 0.91", "In 31 (5 O) 3.90 -128 -168 -164 -177 0.70"]}, "run_times": ["r²SCAN ground state, with core levels and field gradients, in VASP, 2 runs (171 atoms): 772 to 981 s each on 16 vCPUs (AMD EPYC, Intel Xeon).", "LAK ground state, with core levels and field gradients, in VASP (171 atoms): 1,124 s on 16 vCPUs (AMD EPYC).", "HSE06 ground state, with core levels and field gradients, in VASP (171 atoms): 4,421 s on 16 vCPUs (AMD EPYC)."]}